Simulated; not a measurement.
{"formula": "KNpVCl6", "space_group": "P-31c", "property": "relaxed structure and formation energy", "method": {"name": "r²SCAN+U+rVV10 (U = 1 eV on V)", "program": "dft", "known_error": "On oxides and halides with a U in our tests, it missed measured formation enthalpies by 0.03 eV per atom and volumes by 2% on average."}, "notes": ["A learned potential took the relaxation's first steps, and DFT finished it. No distortion of lower symmetry was looked for, except any that an order of spins or orbitals brings, so the crystal may be unstable against one.", "The values with spin–orbit coupling rest on a further run, with no atom moved and the spins started along c. All the others leave it out. With Pa to Cm we haven't tested the coupling's effect on the formation energy against measurement, and it can differ much between functionals and between programs.", "The hull is built from a list of measured and predicted phases of these elements, in the same method. Most of those were relaxed by a learned potential and then loosely by DFT, which in a few left the potential's cell as it was.", "The energies of the metals with a U, and of O₂, F₂ and Cl₂, each have a shift that is fitted to measured formation enthalpies.", "The formation energy is relative to bcc K, α-Np, V's fitted energy and Cl₂'s fitted energy.", "Our list of phases has no other structure of this formula, so none was compared.", "A partly filled 5f shell has several states in r²SCAN, and a calculation can end in one that is up to 0.1 eV per atom above the lowest, with another gap and another ranking of the magnetic orders.", "The moments on neptunium are the spins alone, without the orbital moment, which opposes the spin and is usually as large or larger. The real moments on neptunium, and their order, may be quite different, or they may vanish.", "Neptunium has no stable isotope, so this crystal is radioactive.", "Its gap is called direct or indirect in the zone of the magnetic cell, which is twice as large as the crystal's primitive cell and folds its bands. r²SCAN puts the filled 5f levels of neptunium too high and the empty ones too low, so the real gap may be much wider than r²SCAN's, as it was by 1.5 to 2 eV in our tests of three dioxides.", "With spin–orbit coupling a gap in r²SCAN+U+rVV10 is usually too narrow, so it needn't be nearer the real one than the gap without.", "r²SCAN+U+rVV10 can choose the wrong magnetic order, or give one to a crystal that really has none."], "caution": "Some of these results are doubtful; see the notes after them.", "structure": {"cell": {"a": 6.79, "c": 13.17}, "sites": [["K", "2b", 0, 0, 0], ["Np", "2c", "1/3", "2/3", 0.25], ["V", "2d", "2/3", "1/3", 0.25], ["Cl", "12i", 0.0273, 0.3774, 0.6379]], "relaxed_in": "r²SCAN+U+rVV10 (U = 1 eV on V)", "before_relaxation": {"source": "a calculated one from the Alexandria database", "space_group": "P-31c", "cell": {"a": 6.71, "c": 14.23}, "sites": [["K", "2b", 0, 0, 0], ["Np", "2c", "1/3", "2/3", 0.25], ["V", "2d", "2/3", "1/3", 0.25], ["Cl", "12i", 0.029, 0.3763, 0.6449]]}}, "values": {"formation_energy_eV_per_atom": -2.078, "energy_above_hull_meV_per_atom": 66, "band_gap_eV": 1.9, "gap_is_direct": false, "least_direct_gap_eV": 1.92, "density_g_per_cm3": 3.41, "volume_Å3_per_atom": 29.22, "magnetic_order": "antiferromagnetic", "kind_of_order_is_decided_in_this_method": true, "net_moment_μB_per_formula_unit": 0.0, "formation_energy_with_spin_orbit_eV_per_atom": -2.051, "band_gap_with_spin_orbit_eV": 1.74, "dimensions_of_bonding": 3, "is_polar": false, "nearest_neighbours_Å": {"V–Cl": 2.5, "Np–Cl": 2.74, "K–Cl": 3.07}, "neighbours": {"K": "6 Cl at 3.07 Å [KCl₆ octahedron]", "Np": "6 Cl at 2.74 Å [NpCl₆ octahedron, angles 79 to 95°]", "V": "6 Cl at 2.50 Å [VCl₆ octahedron, angles 88 to 94°]", "Cl": "1 V at 2.50 Å, 1 Np at 2.74 Å and 1 K at 3.07 Å"}, "shortest_distances_of_other_pairs_Å": {"Np–V": 3.92}, "lowest_mixture_of_other_formulas": [{"formula": "K2NpCl5", "space_group": "Pnma", "share_of_atoms": 0.444, "formation_energy_eV_per_atom": -2.382, "structure_is_by_analogy": true}, {"formula": "VCl2", "space_group": "P-3m1", "share_of_atoms": 0.333, "formation_energy_eV_per_atom": -1.623, "structure_is_from": "the Materials Project"}, {"formula": "NpCl3", "space_group": "P6_3/m", "share_of_atoms": 0.222, "formation_energy_eV_per_atom": -2.449, "structure_is_from": "the Materials Project"}], "energy_above_that_mixture_meV_per_atom": 66}, "notes_on_the_results": {"notes": ["Through its 6 Cl, Np shares edges with 3 V. Through its 6 Cl, V shares edges with 3 Np. That count leaves out K.", "In its magnetic order, a distortion strains the crystal by up to 1.1% and shifts atoms by up to 0.05 Å, which is averaged out in the structure that is given.", "Occupations of the d shells' natural orbitals, out of 1 for each spin, with U = 1 eV on V: V, majority 0.99 × 2, 0.98, 0.16, 0.15 and minority 0.13, 0.12, 0.03 × 3.", "Its band edges weren't searched for again with spin–orbit coupling, so its gap with that may be too wide."]}, "run_times": {"relaxation_and_ground_state": ["The learned potential PET-OMat, first guess at the structure, which DFT may not use (18 atoms): 9 s on 4 vCPUs (AMD EPYC).", "r²SCAN+U+rVV10 single point, 7 runs (18 atoms, spin-polarised): from 65 s to 2.7 min (both of those: 18 k-points, light settings) on 4 vCPUs (Intel Xeon), summing to 12 min.", "r²SCAN+U+rVV10 single point, 16 runs (spin-polarised): from 13 s (18 atoms, 48 k-points, light settings) to 3.2 min (36 atoms, 16 k-points, light settings) on 16 vCPUs, summing to 17 min.", "r²SCAN+U+rVV10 relaxation, 4 runs (spin-polarised): from 2.5 min to 9.1 min (both of those: 36 atoms, 8 k-points, 6 steps) on 16 vCPUs, summing to 21 min.", "r²SCAN+U+rVV10 single point with band energies, 3 runs (36 atoms, spin-polarised): from 51 s (8 k-points, bands at 9 k-points) to 9.0 min (54 k-points, bands at 56 k-points) on 16 vCPUs, summing to 12 min.", "r²SCAN+U+rVV10+SOC single point with band energies (36 atoms, 8 k-points, bands at 9 k-points): 63 min on 16 vCPUs (Intel Xeon).", "Together these used 31 vCPU-hours."]}}